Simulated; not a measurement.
{"formula": "CoNi5", "space_group": "P4/mmm", "property": "surface energy and work function", "of": {"face": "(0 0 1)", "terminations": ["Ni, with Ni at 1.74 Å, Ni at 3.51 Å and Co at 5.27 Å beneath it as cut", "Ni, with Ni at 1.77 Å and Co at 3.53 Å beneath it as cut"]}, "method": {"name": "r²SCAN on a slab", "program": "dft", "known_error": "In our r²SCAN tests on four faces of Fe and Ni, work functions were 0.25 to 1.0 eV too low, and Fe's mean surface energy matched measurement; other magnets' are untested."}, "notes": ["The slab was started in the crystal's magnetic order, and no other was tried at the face.", "The surface stress is rough: in our test on one face of a metal, it went from 0.8 to 1.9 N/m with the mesh and the thickness.", "The moments are sizes, for each element's outermost atoms, however deep those lie. Each is within a sphere whose radius is about 0.4 of its atom's shortest bond, so a change in that bond at the face changes the value by that alone.", "The cut breaks 66.6 Ni–Ni (2.45 Å) bonds per nm², for the two new faces together.", "The slab's two sides differ, so its energy and stress are their means, and any pair of numbers is in the order of the terminations.", "The slab is bare and stoichiometric. A learned potential (PET-OMat) chose its cut and starting positions, from which r²SCAN relaxed it, with its middle held. A reconstruction may have been missed, and no other thickness was tried.", "The remaining notes are on the crystal's structure and ground state.", "r²SCAN puts the magnetic metals Cr, Fe and Co too low in energy beside many of their compounds, so one that has been made can seem unstable, most of all where that element is among its competing phases.", "r²SCAN can give a metal moments that are too large, or that the real one lacks, and can choose the wrong order."], "structure": {"cell": {"a": 2.45, "c": 10.532}, "sites": [["Co", "1a", 0, 0, 0], ["Ni", "1d", 0.5, 0.5, 0.5], ["Ni", "2g", 0, 0, 0.3349], ["Ni", "2h", 0.5, 0.5, 0.1672]], "relaxed_in": "r²SCAN", "starting_structure": "a calculated one from the Alexandria database", "slab": {"atoms": 6, "thickness_A": 10.5, "surface_cell": {"a": 2.45, "b": 2.45, "gamma": 90.0}}}, "values": {"mean_surface_energy_J_per_m2": 2.6, "work_function_eV": [4.99, 4.98], "mean_tensile_surface_stress_averaged_over_directions_N_per_m": 2.5, "outer_atoms_move_out_from_slab_middle_A": [{"Ni": -0.05}, {"Ni": -0.04}], "moment_within_spheres_of_topmost_atoms_μB": [{"Ni": 0.87, "Co": 1.99}, {"Ni": 0.86, "Co": 1.99}], "their_moment_within_spheres_in_the_crystal_μB": [{"Ni": 0.82, "Co": 2.0}, {"Ni": 0.78, "Co": 2.0}]}, "ground_state": {"method": "r²SCAN", "program": "dft", "energy_above_hull_meV_per_atom": 7, "magnetic_order": "ferromagnetic"}, "notes_on_the_results": {"notes": ["Another cut of this face gives 2.53 J/m², as the mean of its two sides."]}, "run_times": {"this_property": ["The learned potential PET-OMat, first guess at the structure, which DFT may not use (6 atoms): 12 s on 4 vCPUs (AMD EPYC).", "The learned potential PET-OMat, screening and relaxations of candidate slabs, 3 runs (at most 96 atoms): from 21 s (1 face) to 2.8 min (14 faces) on 16 vCPUs (AMD EPYC), summing to 4.2 min.", "r²SCAN relaxation in a fixed cell, 4 runs (spin-polarised, cell with vacuum): from 86 s (36 atoms, 45 k-points, 4 steps) to 4.7 min (60 atoms, 30 k-points, 5 steps) on 16 vCPUs (AMD EPYC), summing to 12 min.", "r²SCAN relaxation in a fixed cell, 2 runs (6 atoms, 225 k-points, spin-polarised, cell with vacuum, 4 steps): 35 to 37 s each on 4 vCPUs.", "r²SCAN single point, 8 runs (spin-polarised): from 14 s (6 atoms, 3,703 k-points) to 4.5 min (60 atoms, 69 k-points, cell with vacuum) on 16 vCPUs (AMD EPYC), summing to 16 min.", "r²SCAN single point, 2 runs (6 atoms, 529 k-points, spin-polarised, cell with vacuum): 43 to 50 s each on 4 vCPUs.", "Together these used 8.8 vCPU-hours.", "These runs were for 6 cuts of its faces together."]}}